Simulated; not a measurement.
{"formula": "AuSn3As2", "space_group": "Immm", "property": "Mössbauer parameters", "of": {"nucleus": "197Au"}, "method": {"name": "r²SCAN", "program": "dft", "known_error": "Those of linear gold(I) were 11 to 38% too small, and those of square-planar gold(III) up to 1.9 mm/s off, most of all where the measured one is near zero."}, "notes": ["Spin–orbit coupling is left out, which can move the gradients at and beside Au and Sn. In our tests it moved some heavy elements' by next to nothing, and Bi's in Bi₂Se₃ by over half.", "The line was fitted to shifts from −1.47 to +2.45 mm/s, so one outside that range may be further off."], "values": {"sites": {"Au": {"isomer_shift_mm_per_s": null, "quadrupole_splitting_mm_per_s": -0.65, "Vzz_1e21_V_per_m2": -5.71, "asymmetry": 0.64, "Vzz_axis": "along b (towards a neighbouring Sn)"}}}, "structure": {"cell": {"a": 3.999, "b": 5.713, "c": 12.335}, "sites": [["Au", "2a", 0, 0, 0], ["Sn", "2d", 0.5, 0, 0.5], ["Sn", "4j", 0.5, 0, 0.1664], ["As", "4i", 0, 0, 0.3304]], "relaxed_in": "r²SCAN", "starting_structure": "a calculated one from the Alexandria database"}, "ground_state": {"method": "r²SCAN", "program": "dft", "energy_above_hull_meV_per_atom": 44, "magnetic_order": "none"}, "notes_on_the_results": {"notes": ["The parameters are for atoms at rest. Velocities are for the γ ray of 77.3 keV. The splitting has the sign of eQVzz, for the ground level's tabulated quadrupole moment Q of +547 mb (Stone, IAEA, INDC(NDS)-0833, 2021).", "At Au the isomer shift comes out as +4.55 mm/s.", "At Au, a coarser mesh of k-points changes the quadrupole splitting by 0.09 mm/s.", "By Löwdin's projections in the DFT code, Au's d orbitals hold 9.63 electrons, and dxy + dx²−y² − (dxz + dyz)/2 − dz² is 0.00, with z along the axis of Vzz. These counts move charge from anions to cations, so they compare only between sites with like neighbours, and to about 0.03 electron. A positive imbalance makes Vzz more positive, but uneven p orbitals, which aren't counted, often outweigh it.", "The isomer shift is against a source in Pt, from the density at the nucleus by a straight line that is fitted to the measured shifts of 12 sites. It misses those by nearly a fifth of their range, so the shift isn't given as a value."]}, "run_times": {"this_property": ["r²SCAN single point with electric field gradients (6 atoms, 3,000 k-points): 2.1 min on 4 vCPUs (Intel Xeon).", "r²SCAN single point with electric field gradients on a coarser k-mesh as a check (6 atoms, 1,536 k-points): 98 s on 4 vCPUs (Intel Xeon).", "r²SCAN single point (6 atoms, 576 k-points): 21 s on 4 vCPUs (AMD EPYC).", "Together these used 17 vCPU-minutes."]}}